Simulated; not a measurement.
{"formula": "Fe5Zn3", "space_group": "Cmmm", "property": "orbital make-up of the electronic states", "method": {"name": "r²SCAN, with Löwdin's projections of the states", "program": "our DFT code", "known_error": "In our tests on 61 crystals, our DFT code and VASP agreed within 0.05 eV on a centre and 1 point on a share nine times in ten, but another choice of orbitals often changes a share by 10 to 60% of itself, and typically moves a centre by 0.1 eV, or by 0.3 for an early metal's d and 0.7 for a metal's p."}, "notes": ["Our DFT code projects the states on free atoms' orbitals, made orthogonal by Löwdin's method, and our own script averages over energy, so counts and shares are approximate.", "A shell's centre is the mean energy of the middle 80% of its filled states, over all its element's atoms, and its marks are the means around their 10% and 90% points. Its count includes its share of the bonds, so a formally empty shell has one too.", "In our tests against measurement (in arXiv:1505.05245 and arXiv:2007.11150), r²SCAN put the d states of Zn and Cd 1.6 to 3.2 eV too high.", "Energies are from the Fermi level, and states are counted down to −12 eV, or −17 for Zn 3d. A shell may have gaps between its marks, so its centre is a mean and needn't be a level. Weight in a distant band can pull a mark far out, and the centre too.", "Densities of states are of both spins, and are converged to about 5%, except beside narrow peaks and in dips. Those at the Fermi level are averaged over about 0.1 eV, so beside a steep edge they take in its tail.", "The rest of the states lies in shells that aren't named, such as most elements' outer s, or in no orbital, as between the atoms. Most metals' empty p shells aren't projected on, so their neighbours' counts and shares take in part of that weight.", "The remaining notes are on the crystal's structure and ground state.", "r²SCAN puts the magnetic metals Cr, Fe and Co too low in energy beside many of their compounds, so one that has been made can seem unstable, most of all where that element is among its competing phases.", "r²SCAN can give a metal moments that are too large, or that the real one lacks, and can choose the wrong order."], "structure": {"cell": {"a": 7.532, "b": 7.38, "c": 3.553}, "sites": [["Fe", "2a", 0, 0, 0], ["Fe", "4e", 0.25, 0.25, 0], ["Fe", "4h", 0.2465, 0, 0.5], ["Zn", "2b", 0.5, 0, 0], ["Zn", "4j", 0, 0.2467, 0.5]], "relaxed_in": "r²SCAN", "starting_structure": "a calculated one from the Alexandria database"}, "values": {"filled_shells": {"Fe 3d": {"electrons_per_atom": 6.8, "centre_eV": -2.62, "lower_mark_eV": -4.5, "upper_mark_eV": -0.9}, "Zn 3d": {"electrons_per_atom": 9.9, "centre_eV": -7.6, "lower_mark_eV": -8.1, "upper_mark_eV": -7.0}}, "states_at_the_fermi_level_per_eV_per_atom": 0.49, "mean_states_per_eV_per_atom_in_ranges_from_the_fermi_level": {"−1.5 to 0 eV": 0.78, "−0.3 to 0 eV": 0.48, "0 to 0.3 eV": 0.5, "0 to 1.5 eV": 0.6}, "shares_at_the_fermi_level_percent": {"Fe 3d": 72, "Zn 3d": 1, "the rest": 27}, "states_at_the_fermi_level_per_eV_per_atom_of_its_element": {"Fe 3d": 0.57, "Zn 3d": 0.011}}, "ground_state": {"method": "r²SCAN", "program": "our DFT code", "energy_above_hull_meV_per_atom": 21, "magnetic_order": "ferromagnetic"}, "notes_on_the_results": {"notes": ["Within 1.5 eV of the Fermi level the density of states, per eV and atom and averaged over about 0.1 eV, is highest (1.39) at the lower end of that range. Within 1.5 eV of the Fermi level it is lowest (0.35) at +0.45 eV."]}, "run_times": {"this_property": ["Our DFT code, r²SCAN single point with density of states (8 atoms, 490 k-points, 3,211-point k-mesh for the density of states, spin-polarised): 46 s on 16 vCPUs (AMD EPYC)."]}}